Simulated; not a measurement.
{"formula": "LiTlHPO3", "space_group": "C2", "property": "point defect", "of": {"defect": "H vacancy"}, "method": {"name": "r²SCAN+rVV10 supercell at one k-point, searched from several starting structures in PBEsol, corrected for its size, and set against HSE06's band edges", "program": "VASP 6.6.1, with our DFT code for the band edges and the permittivity, and pydefect 0.10.1 for the correction"}, "notes": ["Charges from +1 to −3 were calculated, in a supercell of 84 atoms whose images lie 10.6 Å apart. There, at one mean-value k-point, away from Γ, VASP relaxed eleven defect structures with PBEsol, and then, with r²SCAN+rVV10, the best at each charge that the defect held. A relaxation stops, often at its first step in the second functional, once it is predicted to gain under 4 meV more in the first or 8 meV in the second, and that gain is counted. One that runs out of steps may have up to 50 meV left. The size correction (after Kumagai and Oba) uses a static permittivity of 9.6 to 13.7 by axis.", "The remaining notes are on the crystal's structure and ground state.", "The gap in r²SCAN+rVV10 is typically 20 to 30% too narrow, by our tests.", "With spin–orbit coupling a gap in r²SCAN+rVV10 is usually too narrow, so it needn't be nearer the real one than the gap without."], "caution": "Some of these results are doubtful; see the notes after them.", "structure": {"cell": {"a": 14.194, "b": 5.006, "c": 5.317, "beta": 90.73}, "sites": [["Li", "4c", 0.2483, 0, 0.1843], ["Tl", "4c", 0.0891, 0.0319, 0.7497], ["H", "4c", 0.0568, 0.6013, 0.2177], ["P", "4c", 0.1429, 0.4919, 0.3083], ["O", "4c", 0.1362, 0.1904, 0.268], ["O", "4c", 0.1494, 0.5633, 0.5871], ["O", "4c", 0.2202, 0.6218, 0.1512]], "relaxed_in": "r²SCAN+rVV10", "starting_structure": "a measured one from the Crystallography Open Database"}, "values": {"host_band_gap_eV": 5.14, "stable_charges": [1, -1, -2, -3], "transition_levels": [{"charges": "+1/-1", "above_valence_band_eV": 3.01, "below_conduction_band_eV": 2.13}, {"charges": "-1/-2", "above_valence_band_eV": 4.81, "below_conduction_band_eV": 0.33}, {"charges": "-2/-3", "above_valence_band_eV": 4.93, "below_conduction_band_eV": 0.21}], "formation_energy_with_fermi_level_at_valence_band_top_eV": {"+1": -1.47, "0": 1.65, "-1": 4.55, "-2": 9.36, "-3": 14.29}, "formation_energy_with_fermi_level_in_mid_gap_eV": 1.1, "growth_for_these_energies": {"chemical_potentials_from_elements_at_0_K_eV": {"H": -0.01}, "in_equilibrium_with": ["solid PH₃ from our own calculations", "solid Tl₃PO₄ from the Materials Project", "solid TlH₂PO₄ from the Materials Project", "solid TlP₂ (structure by analogy)"]}, "unpaired_electrons": {"+1": 0, "-1": 0, "-2": 1, "-3": 0}, "capture_of_a_carrier": {"charge_before": -1, "captures": "hole", "zero_phonon_line_eV": 2.9, "relaxation_energy_eV": 1.33, "mean_phonon_energy_meV": 68, "huang_rhys_factor": null, "classical_barrier_to_nonradiative_capture_eV": 0.47, "emission_peak_if_radiative_eV": 1.58, "emission_width_at_300_K_eV": 0.76}}, "ground_state": {"method": "r²SCAN+rVV10", "program": "our DFT code", "energy_above_hull_meV_per_atom": 1, "magnetic_order": "none"}, "notes_on_the_results": {"notes": ["Aligned by the mean electrostatic potential, HSE06's valence-band top lies 0.41 eV below r²SCAN+rVV10's, and its conduction-band bottom 0.25 eV above r²SCAN+rVV10's, whose gap is 4.47 eV with the supercell's settings. These values leave out spin–orbit coupling, which narrows the ground state's gap by 0.39 eV. Unless it is said below, a deep level stays put while those edges move, so its depth changes by that edge's shift.", "The level (+1/−1) takes more than one electron at once (negative U), and there the charge 0 lies 0.11 eV higher.", "At a charge of −1, its nearest P (at first 1.42 Å away) moves about 0.25 Å inwards. At a charge of −2, with one unpaired electron and 60% of the atoms' spin on two Tl, one Tl atom nearby moves 1.0 Å towards the site, and then has 2 O at 2.66 to 2.96 Å, 2 H at 2.91 to 3.22 Å, 1 P at 3.11 Å and 2 Tl at 3.13 to 3.18 Å. At a charge of +1, one O atom nearby moves 1.1 Å towards the site, and then has 2 P at 1.61 to 1.71 Å, while one other O atom moves 0.7 Å away from the site. At a charge of −3, one Tl atom nearby moves 1.3 Å towards the site, and then has 2 O at 2.78 to 2.80 Å, 1 P at 2.87 Å, 2 Tl at 2.89 Å and 2 H at 2.98 to 3.15 Å.", "By these energies the crystal can't form from H₂ and O₂ at 1000 K and 1 bar (−0.71 eV for H and −1.10 eV for O), so the growth that needs the least of those gases is taken, whether or not it is the best.", "At a charge of −1 the defect can capture a hole from the valence-band top, which frees 2.90 eV. The atoms then move, by 6.4 amu^½ Å in mass-weighted distance, and give 1.33 eV to phonons, so the emission peaks at 1.58 eV. Of that relaxation, 0.38 eV is the correction for the cell's size, mostly for the ions' polarisation beyond it. The motion and its forces are only those within the cell. By the forces that set off that motion, the phonons' mean energy is 68 meV, and so the Huang–Rhys factor is 20. That makes the band 0.71 eV wide at half its height in the cold, and 0.76 eV at 300 K. The two states' parabolas cross 0.47 eV up, which is the classical barrier to capture without light. Any error in HSE06's gap passes into these energies. This capture is at the level (0/−1), 2.90 eV above the valence-band top and 2.23 eV below the conduction-band bottom. That isn't among the levels above, since the state at a charge of 0 misses being stable by 0.11 eV where it comes nearest. In that state, with one unpaired electron and 92% of the atoms' spin on one P and three O, its nearest P (at first 1.42 Å away) moves by under 0.05 Å on average. Stiff modes rule the phonons' mean energy, and far softer ones the atoms' motion, so that Huang–Rhys factor can't be trusted. The hole is taken from its band's edge, though by this method it first traps itself in this crystal, by 0.78 eV, which would lower the zero-phonon line by as much. In our tests in GaN, this method's emission peaks were 0.15 to 0.9 eV too low.", "At a charge of −1 at least one starting structure didn't settle, or rearranged the whole cell, and is left out. That near the conduction-band bottom, and at so high a charge, (−2/−3) may not lie in the gap at all, given the error of the correction for the cell's size.", "With the Fermi level less than 1.47 eV above the valence-band top, or less than 0.59 eV below the conduction-band bottom, its energy is below zero, so it would form until it had pushed the Fermi level back.", "The level (−2/−3) lies inside r²SCAN's own conduction band, and would leave the gap if it moved with that edge to HSE06's. By this method, the last electron at a charge of −2 and −3 is bound hardly more deeply, if at all, than one that traps itself in the perfect crystal, which gains 0.86 eV with its self-interaction avoided. So it may belong or pass to the host, and those charges may not be stable. The charge −2 is stable by only 0.06 eV, which is within this method's error, so it may not be stable at all. Only the nearest neighbours are listed, so longer bonds may be left out. In such a compound of Tl, HSE06's gap may be too wide as well as too narrow, and the levels' depths err with it. The edges' error also passes into the formation energies of charged states, and of those with a shallow or localised carrier."], "on_the_method": {"known_error": "This sort of defect wasn't checked systematically, but donors' levels deeper than 0.1 eV were 0.4 eV from measured ones on average, and anion vacancies' 0.6 eV; formation energies were 0.5 eV off for Schottky and Frenkel pairs, nearly all in halides, and a like calculation of neutral oxygen vacancies was 0.8 eV off."}}, "run_times": {"this_property": ["Our DFT code, r²SCAN single point, 2 runs (14 atoms): 11 s (60 k-points) and 19 s (192 k-points) on 4 vCPUs (AMD EPYC).", "Our DFT code, r²SCAN single point with band energies, 2 runs (14 atoms, 60 k-points): 8 s (bands at 68 k-points) and 11 s (bands at 110 k-points) on 16 vCPUs (AMD EPYC).", "Our DFT code, HSE06 single point with band energies (14 atoms, 36 k-points, bands at 7 k-points): 58 s on 16 vCPUs (Intel Xeon).", "Our DFT code, r²SCAN single point with band energies (14 atoms, 100 k-points, bands at 4 k-points): 15 s on 4 vCPUs (Intel Xeon).", "Our DFT code, r²SCAN DFPT Γ-point phonons, permittivity and Born charges with their ground state (14 atoms, 60 k-points, further k-points of its own for the field's response): 39 s on 16 vCPUs (Intel Xeon).", "pydefect, finite-size charge corrections, 13 runs: 2 to 3 s each on 4 vCPUs, summing to 30 s.", "Its runs, timed or not, include those on the perfect crystal, and any on an element, but not those behind its hull of competing phases."]}}